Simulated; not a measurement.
{"formula": "NaTlF4", "space_group": "P3_121", "property": "infrared spectrum", "method": {"name": "r²SCAN, from the harmonic vibrations at Γ and the Born charges", "program": "dft", "known_error": "In our tests of r²SCAN on 200 measured infrared and Raman lines of 41 crystals, half of the frequencies were within 1.6% and nine in ten within 7%, soft ones worst, but no intensity was compared with a measurement."}, "notes": ["By symmetry, the optical modes are 17A1, seen in Raman spectra alone; 18A2, seen in infrared spectra alone; and 35E, seen in both Raman and infrared spectra.", "Only a few kinds of bond are examined in naming a mode's motion, so it may also stretch others.", "The lines are at their harmonic, transverse frequencies. Stability away from Γ wasn't calculated. Intensities are areas, averaged over directions and for a mole of the formula as it's written. A relative one has the largest as 100, and is null where symmetry forbids the line. Brackets give the direction of the field that is absorbed. Only the main shares of the kinetic energy are given.", "The values leave out spin–orbit coupling.", "The remaining notes are on the crystal's structure and ground state.", "The gap of a halide in r²SCAN is typically 25 to 35% too narrow, by our tests."], "structure": {"cell": {"a": 7.622, "c": 9.476}, "sites": [["Na", "6c", 0.1703, 0.5023, 0.3227], ["Tl", "3a", 0.1733, 0, "1/3"], ["Tl", "3a", 0.66, 0, "1/3"], ["F", "6c", 0.0051, 0.155, 0.4148], ["F", "6c", 0.0208, 0.6902, 0.4207], ["F", "6c", 0.1466, 0.4822, 0.5732], ["F", "6c", 0.1845, 0.4881, 0.072]], "relaxed_in": "r²SCAN", "starting_structure": "a calculated one from the Materials Cloud three-dimensional crystals database, as copied in the data set Massive Atomic Diversity"}, "values": {"infrared_active_lines": 53, "strongest_line_cm-1": 193, "its_intensity_km_per_mol": 181, "total_intensity_km_per_mol": 1216, "highest_polar_longitudinal_frequency_cm-1": 467, "lines": [{"frequency_cm-1": 57, "symmetry": "A2 (∥ c)", "relative_intensity": 1, "raman_active": false, "kinetic_energy": "Tl 60%, F 37%"}, {"frequency_cm-1": 60, "symmetry": "E (⊥ c)", "relative_intensity": 0, "raman_active": true, "kinetic_energy": "F 64%, Tl 36%"}, {"frequency_cm-1": 64, "symmetry": "A1", "relative_intensity": null, "raman_active": true, "kinetic_energy": "Tl 90%"}, {"frequency_cm-1": 66, "symmetry": "E (⊥ c)", "relative_intensity": 2, "raman_active": true, "kinetic_energy": "Tl 77%, F 20%"}, {"frequency_cm-1": 68, "symmetry": "A2 (∥ c)", "relative_intensity": 0, "raman_active": false, "kinetic_energy": "Tl 81%, F 16%"}, {"frequency_cm-1": 77, "symmetry": "E (⊥ c)", "relative_intensity": 0, "raman_active": true, "kinetic_energy": "Tl 69%, F 28%"}, {"frequency_cm-1": 84, "symmetry": "E (⊥ c)", "relative_intensity": 0, "raman_active": true, "kinetic_energy": "Tl 82%, F 15%"}, {"frequency_cm-1": 85, "symmetry": "A2 (∥ c)", "relative_intensity": 0, "raman_active": false, "kinetic_energy": "F 75%, Tl 22%", "motion": "stretches Tl–F"}, {"frequency_cm-1": 93, "symmetry": "A2 (∥ c)", "relative_intensity": 2, "raman_active": false, "kinetic_energy": "Tl 63%, F 26%"}, {"frequency_cm-1": 99, "symmetry": "E (⊥ c)", "relative_intensity": 0, "raman_active": true, "kinetic_energy": "Tl 65%, F 31%"}, {"frequency_cm-1": 112, "symmetry": "A2 (∥ c)", "relative_intensity": 6, "raman_active": false, "kinetic_energy": "F 54%, Tl 26%, Na 20%"}, {"frequency_cm-1": 113, "symmetry": "E (⊥ c)", "relative_intensity": 0, "raman_active": true, "kinetic_energy": "F 62%, Tl 31%"}, {"frequency_cm-1": 117, "symmetry": "A1", "relative_intensity": null, "raman_active": true, "kinetic_energy": "F 82%, Na 16%"}, {"frequency_cm-1": 121, "symmetry": "E (⊥ c)", "relative_intensity": 6, "raman_active": true, "kinetic_energy": "F 39%, Na 34%, Tl 27%"}, {"frequency_cm-1": 125, "symmetry": "A1", "relative_intensity": null, "raman_active": true, "kinetic_energy": "F 38%, Na 35%, Tl 27%"}, {"frequency_cm-1": 127, "symmetry": "E (⊥ c)", "relative_intensity": 0, "raman_active": true, "kinetic_energy": "Na 38%, F 34%, Tl 27%"}, {"frequency_cm-1": 132, "symmetry": "A2 (∥ c)", "relative_intensity": 15, "raman_active": false, "kinetic_energy": "F 69%, Na 20%"}, {"frequency_cm-1": 136, "symmetry": "A1", "relative_intensity": null, "raman_active": true, "kinetic_energy": "Tl 46%, Na 37%, F 17%"}, {"frequency_cm-1": 143, "symmetry": "E (⊥ c)", "relative_intensity": 2, "raman_active": true, "kinetic_energy": "F 75%, Na 15%"}, {"frequency_cm-1": 153, "symmetry": "A1", "relative_intensity": null, "raman_active": true, "kinetic_energy": "Na 54%, F 45%"}, {"frequency_cm-1": 159, "symmetry": "E (⊥ c)", "relative_intensity": 0, "raman_active": true, "kinetic_energy": "Na 77%, F 21%"}, {"frequency_cm-1": 160, "symmetry": "A1", "relative_intensity": null, "raman_active": true, "kinetic_energy": "F 65%, Na 34%"}, {"frequency_cm-1": 164, "symmetry": "E (⊥ c)", "relative_intensity": 2, "raman_active": true, "kinetic_energy": "Na 66%, F 27%"}, {"frequency_cm-1": 169, "symmetry": "E (⊥ c)", "relative_intensity": 29, "raman_active": true, "kinetic_energy": "F 56%, Na 43%"}, {"frequency_cm-1": 175, "symmetry": "A2 (∥ c)", "relative_intensity": 1, "raman_active": false, "kinetic_energy": "F 51%, Na 48%"}, {"frequency_cm-1": 176, "symmetry": "E (⊥ c)", "relative_intensity": 21, "raman_active": true, "kinetic_energy": "Na 76%, F 21%"}, {"frequency_cm-1": 176, "symmetry": "A2 (∥ c)", "relative_intensity": 30, "raman_active": false, "kinetic_energy": "Na 63%, F 33%"}, {"frequency_cm-1": 182, "symmetry": "A1", "relative_intensity": null, "raman_active": true, "kinetic_energy": "Na 56%, F 28%, Tl 15%"}, {"frequency_cm-1": 185, "symmetry": "E (⊥ c)", "relative_intensity": 36, "raman_active": true, "kinetic_energy": "F 57%, Na 41%"}, {"frequency_cm-1": 190, "symmetry": "E (⊥ c)", "relative_intensity": 11, "raman_active": true, "kinetic_energy": "F 62%, Na 33%"}, {"frequency_cm-1": 193, "symmetry": "A2 (∥ c)", "relative_intensity": 100, "raman_active": false, "kinetic_energy": "Na 62%, F 33%"}, {"frequency_cm-1": 197, "symmetry": "E (⊥ c)", "relative_intensity": 23, "raman_active": true, "kinetic_energy": "F 75%, Na 17%"}, {"frequency_cm-1": 198, "symmetry": "A1", "relative_intensity": null, "raman_active": true, "kinetic_energy": "Na 49%, F 43%"}, {"frequency_cm-1": 199, "symmetry": "E (⊥ c)", "relative_intensity": 40, "raman_active": true, "kinetic_energy": "F 66%, Na 30%"}, {"frequency_cm-1": 205, "symmetry": "E (⊥ c)", "relative_intensity": 55, "raman_active": true, "kinetic_energy": "Na 53%, F 40%"}, {"frequency_cm-1": 205, "symmetry": "A2 (∥ c)", "relative_intensity": 9, "raman_active": false, "kinetic_energy": "F 51%, Na 40%"}, {"frequency_cm-1": 216, "symmetry": "A1", "relative_intensity": null, "raman_active": true, "kinetic_energy": "F 84%, Na 15%"}, {"frequency_cm-1": 222, "symmetry": "A2 (∥ c)", "relative_intensity": 2, "raman_active": false, "kinetic_energy": "F 81%"}, {"frequency_cm-1": 227, "symmetry": "E (⊥ c)", "relative_intensity": 7, "raman_active": true, "kinetic_energy": "F 83%"}, {"frequency_cm-1": 230, "symmetry": "E (⊥ c)", "relative_intensity": 13, "raman_active": true, "kinetic_energy": "F 87%"}, {"frequency_cm-1": 245, "symmetry": "A1", "relative_intensity": null, "raman_active": true, "kinetic_energy": "F 96%", "motion": "stretches Tl–F"}, {"frequency_cm-1": 246, "symmetry": "A2 (∥ c)", "relative_intensity": 12, "raman_active": false, "kinetic_energy": "F 93%"}, {"frequency_cm-1": 255, "symmetry": "A2 (∥ c)", "relative_intensity": 4, "raman_active": false, "kinetic_energy": "F 89%", "motion": "stretches Tl–F"}, {"frequency_cm-1": 256, "symmetry": "E (⊥ c)", "relative_intensity": 18, "raman_active": true, "kinetic_energy": "F 88%"}, {"frequency_cm-1": 258, "symmetry": "E (⊥ c)", "relative_intensity": 0, "raman_active": true, "kinetic_energy": "F 90%"}, {"frequency_cm-1": 274, "symmetry": "E (⊥ c)", "relative_intensity": 2, "raman_active": true, "kinetic_energy": "F 95%", "motion": "stretches Tl–F"}, {"frequency_cm-1": 280, "symmetry": "E (⊥ c)", "relative_intensity": 1, "raman_active": true, "kinetic_energy": "F 91%"}, {"frequency_cm-1": 280, "symmetry": "A2 (∥ c)", "relative_intensity": 1, "raman_active": false, "kinetic_energy": "F 97%"}, {"frequency_cm-1": 282, "symmetry": "A1", "relative_intensity": null, "raman_active": true, "kinetic_energy": "F 98%"}, {"frequency_cm-1": 300, "symmetry": "E (⊥ c)", "relative_intensity": 19, "raman_active": true, "kinetic_energy": "F 96%", "motion": "stretches Tl–F"}, {"frequency_cm-1": 305, "symmetry": "A1", "relative_intensity": null, "raman_active": true, "kinetic_energy": "F 100%", "motion": "stretches Tl–F"}, {"frequency_cm-1": 307, "symmetry": "A2 (∥ c)", "relative_intensity": 19, "raman_active": false, "kinetic_energy": "F 93%", "motion": "stretches Tl–F"}, {"frequency_cm-1": 312, "symmetry": "E (⊥ c)", "relative_intensity": 14, "raman_active": true, "kinetic_energy": "F 98%", "motion": "stretches Tl–F"}, {"frequency_cm-1": 320, "symmetry": "E (⊥ c)", "relative_intensity": 24, "raman_active": true, "kinetic_energy": "F 86%", "motion": "stretches Tl–F"}, {"frequency_cm-1": 321, "symmetry": "A1", "relative_intensity": null, "raman_active": true, "kinetic_energy": "F 99%", "motion": "stretches Tl–F"}, {"frequency_cm-1": 325, "symmetry": "E (⊥ c)", "relative_intensity": 16, "raman_active": true, "kinetic_energy": "F 99%", "motion": "stretches Tl–F"}, {"frequency_cm-1": 340, "symmetry": "E (⊥ c)", "relative_intensity": 12, "raman_active": true, "kinetic_energy": "F 99%", "motion": "stretches Tl–F"}, {"frequency_cm-1": 340, "symmetry": "A1", "relative_intensity": null, "raman_active": true, "kinetic_energy": "F 99%", "motion": "stretches Tl–F"}, {"frequency_cm-1": 356, "symmetry": "A2 (∥ c)", "relative_intensity": 10, "raman_active": false, "kinetic_energy": "F 97%", "motion": "stretches Tl–F"}, {"frequency_cm-1": 365, "symmetry": "E (⊥ c)", "relative_intensity": 22, "raman_active": true, "kinetic_energy": "F 95%", "motion": "stretches Tl–F"}, {"frequency_cm-1": 369, "symmetry": "E (⊥ c)", "relative_intensity": 34, "raman_active": true, "kinetic_energy": "F 96%", "motion": "stretches Tl–F"}, {"frequency_cm-1": 378, "symmetry": "A1", "relative_intensity": null, "raman_active": true, "kinetic_energy": "F 98%", "motion": "stretches Tl–F"}, {"frequency_cm-1": 387, "symmetry": "E (⊥ c)", "relative_intensity": 2, "raman_active": true, "kinetic_energy": "F 96%", "motion": "stretches Tl–F"}, {"frequency_cm-1": 398, "symmetry": "A2 (∥ c)", "relative_intensity": 5, "raman_active": false, "kinetic_energy": "F 94%", "motion": "stretches Tl–F"}, {"frequency_cm-1": 413, "symmetry": "A1", "relative_intensity": null, "raman_active": true, "kinetic_energy": "F 98%", "motion": "stretches Tl–F"}, {"frequency_cm-1": 432, "symmetry": "A2 (∥ c)", "relative_intensity": 7, "raman_active": false, "kinetic_energy": "F 87%", "motion": "stretches Tl–F"}, {"frequency_cm-1": 436, "symmetry": "E (⊥ c)", "relative_intensity": 4, "raman_active": true, "kinetic_energy": "F 97%", "motion": "stretches Tl–F"}, {"frequency_cm-1": 441, "symmetry": "E (⊥ c)", "relative_intensity": 20, "raman_active": true, "kinetic_energy": "F 93%", "motion": "stretches Tl–F"}, {"frequency_cm-1": 451, "symmetry": "E (⊥ c)", "relative_intensity": 10, "raman_active": true, "kinetic_energy": "F 95%", "motion": "stretches Tl–F"}, {"frequency_cm-1": 455, "symmetry": "A1", "relative_intensity": null, "raman_active": true, "kinetic_energy": "F 100%", "motion": "stretches Tl–F"}]}, "ground_state": {"method": "r²SCAN", "program": "dft", "energy_above_hull_meV_per_atom": 0, "magnetic_order": "none"}, "notes_on_the_results": {"notes": ["The Born charges, as means over directions and each element's atoms, are 1.14 for Na, 3.40 for Tl and −1.14 for F. A line's dipole needn't follow from the mean Born charges, since their principal values run from −1.75 to −0.74 for F."]}, "run_times": {"this_property": ["r²SCAN DFPT Γ-point phonons, permittivity and Born charges with their ground state (36 atoms, 18 k-points, further k-points of its own for the field's response): 3.8 min on 16 vCPUs (Intel Xeon)."]}}